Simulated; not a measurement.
{"formula": "C4H6O7Sr", "space_group": "P2_1", "property": "lattice thermal conductivity", "of": {"temperature_K": 600}, "method": {"name": "the phonons' Boltzmann equation with three-phonon, four-phonon and isotope scattering, and wave-like tunnelling between branches, on forces from r²SCAN+rVV10", "program": "The DFT code, phono3py 4.13 and FourPhonon 1.3, with our own scripts for the force constants", "known_error": "In our tests near 300 K, some in PBEsol, crystals that were too anharmonic for this method or had imaginary modes came out at 0.3 to 4 times the measured value."}, "notes": ["An element's sites are numbered in the order in which the structure lists them.", "Wavevectors q are in the reciprocal axes of the conventional cell.", "The remaining notes are on the crystal's structure and ground state.", "The gap in r²SCAN+rVV10 is typically 20 to 30% too narrow, by our tests."], "caution": "Some of these results are doubtful; see the notes after them.", "values": {"conductivity_W_per_m_K": null}, "structure": {"cell": {"a": 6.537, "b": 7.041, "c": 7.748, "beta": 98.17}, "sites": [["Sr", "2a", 0.1062, -0.0011, 0.105], ["H", "2a", 0.0925, 0.1452, 0.4608], ["H", "2a", 0.2144, 0.7451, 0.5362], ["H", "2a", 0.3578, 0.1602, 0.8221], ["H", "2a", 0.3786, 0.2106, 0.4096], ["H", "2a", 0.438, 0.5292, 0.4045], ["H", "2a", 0.5049, 0.0348, 0.9515], ["C", "2a", 0.1465, 0.4929, 0.2514], ["C", "2a", 0.2066, 0.5937, 0.5674], ["C", "2a", 0.2865, 0.4753, 0.4263], ["C", "2a", 0.3512, 0.5556, 0.7373], ["O", "2a", 0.0011, 0.5399, 0.5819], ["O", "2a", 0.0781, 0.344, 0.1744], ["O", "2a", 0.1106, 0.6571, 0.1895], ["O", "2a", 0.2788, 0.4987, 0.8693], ["O", "2a", 0.3043, 0.2867, 0.49], ["O", "2a", 0.3698, 0.0371, 0.8778], ["O", "2a", 0.4583, 0.0803, 0.2676]], "relaxed_in": "r²SCAN+rVV10", "starting_structure": "a measured one from the Crystallography Open Database"}, "ground_state": {"method": "r²SCAN+rVV10", "program": "dft", "energy_above_hull_meV_per_atom": 120, "magnetic_order": "none"}, "notes_on_the_results": {"notes": ["The conductivity isn't settled, since at 600 K the calculated widths of its phonons are on average 70.7% of their frequencies, counting none as over 100%, and we trust this perturbation theory only up to 8%. Without four-phonon scattering, whose calculated rates are unsure once they are so high, the mean width would be 10.2%. The fitted force constants give no imaginary phonon.", "The solution itself came to 2.10 W/(m K), as a mean over directions. That and the figures below may be far off, and count as no values. In our tests, crystals that were too anharmonic mostly came out at 0.4 to 0.9 times their measured conductivities, but CuI at 4 times. The force constants were fitted to the forces in 142 randomly displaced supercells, with Born charges found by perturbation theory with r²SCAN.", "By direction, the solution came to 1.84 W/(m K) along a, 2.95 along b and 1.48 along c, and its principal values are 1.45, 1.91 and 2.95. The lowest lies 15° from c.", "The heat capacity is 2.89 MJ/(m³ K). In displacements as large as classical thermal motion's, the cubic forces are 19% of the harmonic ones. The strongest bonds set that figure, which says little of a loosely held atom. Over all the modes, most of which carry little heat, the phonons' widths are on average 70.7% of their frequencies, and would be 10.2% without four-phonon scattering. Four-phonon collisions make 70% of the scattering of those that carry the heat.", "Half of the heat is carried by phonons below 288 cm⁻¹, and nine tenths below 1341, in a spectrum that reaches 3761 and whose widest gap runs from 1646 to 3012. Half is carried by free paths of over 0.06 nm, in modes that hold 4.9% of the heat capacity. Half is carried by phonons that are faster than 0.80 km/s, and half by those that live longer than 0.07 ps. These medians follow whichever modes still carry the heat, so more scattering can raise them. Those figures are of the mean over directions. In the worst one, half of the heat is carried by modes that hold 2.3% of the heat capacity, and the carriers' velocities have a median component that way of 0.63 km/s, and their lifetimes a median of 0.03 ps. In the best, those are 1.9%, 0.66 km/s and 0.13 ps.", "By frequency, in steps of 200 cm⁻¹ from zero, the shares of the heat are 37, 14, 1, 2, 5, 13, 19 and 7%, with 2% above 1600. By branch, counted from the lowest at each wavevector, the first 6 carry 5, 8, 4, 1, 1 and 1%, and the other 102 together 82%.", "These are the 8 modes with the largest shares of the heat on this mesh of 125 wavevectors, each with its number of equivalent wavevectors, its frequency, speed and lifetime, and their joint share: branch 2 at q = (0, 1/5, 0), ×2, 25 cm⁻¹, 2.5 km/s, 0.16 ps, 4.0%; branch 2 at q = (1/5, 1/5, 0), ×4, 43 cm⁻¹, 2.5 km/s, 0.03 ps, 1.5%; branch 1 at q = (0, 0, 1/5), ×2, 22 cm⁻¹, 2.6 km/s, 0.06 ps, 1.4%; branch 2 at q = (0, 0, 1/5), ×2, 26 cm⁻¹, 3.2 km/s, 0.03 ps, 1.2%; branch 3 at q = (0, 0, 1/5), ×2, 42 cm⁻¹, 4.0 km/s, 0.02 ps, 1.1%; branch 1 at q = (1/5, 0, 0), ×2, 22 cm⁻¹, 2.1 km/s, 0.05 ps, 0.9%; branch 3 at q = (1/5, 0, −1/5), ×2, 60 cm⁻¹, 3.7 km/s, 0.02 ps, 0.9%; branch 1 at q = (0, 1/5, 0), ×2, 18 cm⁻¹, 1.7 km/s, 0.07 ps, 0.9%. The modes nearest Γ also stand for the longer waves that the mesh misses, so their shares, and those of the lowest frequencies, depend on the mesh. The four-phonon rates are sampled at random, so the lifetime and share of a mode that is scattered mostly that way can be far off.", "It would be 7% higher without four-phonon scattering, the same with one isotope of each element, and the same by relaxation times. Tunnelling between modes gives 100% of it, or 2.1 W/(m K), which is left out of the shares of the heat above. In grains of 100 nm, whose walls scatter every phonon, it is 2.10 W/(m K), or 100% as much. That includes 2.1 W/(m K) of tunnelling, which was calculated again with the walls' scattering added to the modes' widths. Of the heat in those grains, tunnelling aside, half is carried below 288 cm⁻¹ and nine tenths below 1341, and the lowest three branches carry 16%. With tunnelling, the conductivity within such a grain is 1.84 W/(m K) along a, 2.95 along b and 1.48 along c. Tunnelling isn't calculated again for the mean values without four-phonon scattering and with one isotope of each element, but is held at 2.1 W/(m K).", "By the fitted force constants, the lowest optical mode at Γ is 54 cm⁻¹, with 70% of its kinetic energy on O (42% on O4 and 16% on O6) and 13% on Sr; and the lowest mode of the waves that double the cell, at q = (1/2, 0, 1/2), is 28 cm⁻¹, moving the atoms mostly along b, with 63% of its kinetic energy on O (24% on O4 and 13% on O6) and 22% on Sr. Under 40 cm⁻¹ the fit can be off by tens of cm⁻¹, and can hide a weak instability. A mode can be low because its atoms are heavy, so these shares needn't show which atom is held most loosely.", "At 600 K its phonons are strongly damped. Heat then also shifts their frequencies, which is left out, and can change the value by a third or more. The widths and the four-phonon share may be too high, and the conductivity too low, since the crystal has stiff bonds, with phonons up to 3761 cm⁻¹, and where such bonds swing, as in a molecular ion, this method can overstate four-phonon scattering. Hydrogen's zero-point motion is large, and its effect on the force constants is left out. In our test, r²SCAN gave LiH 1.5 times its measured conductivity, and NaH 3 times a pressed pellet's.", "In its harmonic spectrum, by frozen waves, a mode at Γ or on the zone's boundary is too soft, beside the calculation's noise, to be sure of its frequency or that it's real.", "The remaining notes are on the crystal's structure and ground state.", "Learned potentials relaxed some other structures of this formula and put them higher, and DFT didn't calculate them, so one may still be lower."]}, "run_times": {"this_property": ["Drawing of randomly displaced supercells: 12 s on 4 vCPUs (Intel Xeon).", "r²SCAN+rVV10 single point, 146 runs: from 5 s (108 atoms, 4 k-points) to 63 s (180 atoms, 2×2×2 k-mesh) on 16 vCPUs, summing to 44 min.", "r²SCAN DFPT permittivity and Born charges with their ground state (36 atoms, 36 k-points, further k-points of its own for the field's response): 44 s on 4 vCPUs (Intel Xeon Platinum 8488C).", "phono3py and FourPhonon, phonon Boltzmann transport with three-phonon scattering and randomly sampled four-phonon processes, after a fit of force constants to given forces (36 atoms, 125 three-phonon q-points): 33 min on 32 vCPUs (AMD EPYC).", "Together these used 30 vCPU-hours."]}}